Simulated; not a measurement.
{"material": "amorphous Al₆₀Si₃₂B₈ oxynitride with 50% N", "family": "silicate glasses and oxynitrides", "design": {"base": "Al", "second": "B", "second_percent": 8, "third": "Si", "third_percent": 32, "fourth": null, "fourth_percent": 0, "nitrogen": 50}, "nominal_atomic_percent": {"Al": 25.77, "B": 3.44, "N": 28.52, "O": 28.52, "Si": 13.75}, "method": "One cell of this glass, which learned potentials quenched from the melt and DFT then relaxed. One cell's values scatter about the glass's. Springs kept the hot anions from pairing. So fast a quench leaves more disorder than a real glass has, and the composition may really crystallise or unmix. VASP then calculated the cells in r²SCAN+rVV10 at one k-point, without spin. A learned potential proposes how the ions follow a strain or a field, and directions in which it slides are pinned. That can leave one cell's modulus a fifth too high. The moduli are Voigt's averages, an upper bound. Neighbours are counted within 1.32 times the cation's usual distance to its three nearest anions, and their means are over the cations. The mean bond length averages each kind of bond's median. The formation energy is from the elements' crystals and molecules, with no correction. The electrons' responses are plain r²SCAN's. The spectrum is of independent electrons on a finer mesh, with the empty bands raised by HSE06's shift. Tauc's line is fitted where α is 30,000 to 200,000 per cm, and no gap is given where it ends well below the cells' lowest transitions. The index is at 633 nm, from ε∞ in a finite field, with that spectrum's dispersion.", "check_against_measurements": {"summary": "Against measurements on dense films and bulk glasses of oxides and oxynitrides, this method's mean error, and its root-mean-square error in a change, were: density 1% low and 5% (45 cases); Young's modulus 18% low and 21% (29 cases); index 1% high and 3% (34 cases); dielectric constant κ 3% low and 37% (76 cases); Tauc gap 13% low and 23% (31 cases, and 1 with no value). Over amorphous materials of all sorts, they were 1% high and 2% for 50 bond lengths, and 1% high and 13% for 53 coordination numbers. No formation energy or thermal conductivity was compared.", "properties": {"density": {"bar": "met", "least_change_taken_as_resolved": "12%"}, "Young's modulus": {"bar": "missed, with an error in a change of 21% (23% among films), against a bar of 11% and 64% for predicting no change", "least_change_taken_as_resolved": "26%"}, "refractive index": {"bar": "missed, with an error in a change of 4.1% among films, against a bar of 3.5% and 19% for predicting no change", "least_change_taken_as_resolved": "7%"}, "dielectric constant κ": {"bar": "missed, with an error in a change of 37% (45% among films), against a bar of 15% and 90% for predicting no change", "least_change_taken_as_resolved": "57%"}, "Tauc gap": {"bar": "missed, with an error in a change of 23%, against a bar of 9% and 39% for predicting no change", "least_change_taken_as_resolved": "26%"}, "mean bond length": {"bar": "missed, with an error in a change of 2.7% among films, against a bar of 2% and 22% for predicting no change", "least_change_taken_as_resolved": "4%"}, "mean coordination number": {"bar": "missed, with an error in a change of 13% (15% among films), against a bar of 10% and 69% for predicting no change", "least_change_taken_as_resolved": "17%"}}}, "caution": "Some of these results are doubtful; see the notes after them.", "atoms_in_the_cell": {"Al": 26, "B": 4, "N": 28, "O": 29, "Si": 13}, "density_g_per_cm3": 2.891, "youngs_modulus_gpa": 176.231, "mean_coordination": 4.07, "mean_bond_length_angstrom": 1.777, "formation_energy_ev_per_atom": -2.125, "bulk_modulus_gpa": 120.898, "shear_modulus_gpa": 70.097, "failures": [], "structure_from_the_learned_potential": {"cubic_cell_side_angstrom": 10.429, "positions_angstrom": {"Al": [[5.447, 6.65, 1.085], [1.126, 4.146, 1.022], [5.044, 2.214, 3.631], [0.072, 8.495, 6.844], [3.576, 5.993, 6.29], [9.752, 9.836, 9.896], [8.834, 5.826, 1.601], [4.11, 4.045, 1.671], [8.409, 7.139, 8.848], [6.729, 8.777, 10.37], [5.099, 8.001, 5.678], [7.178, 7.599, 3.083], [2.858, 6.472, 3.24], [8.169, 4.296, 7.316], [3.223, 2.287, 6.158], [3.166, 4.352, 9.088], [3.621, 0.776, 2.085], [7.729, 1.687, 9.134], [4.137, 8.235, 8.788], [5.247, 0.504, 9.98], [9.118, 10.316, 3.793], [10.017, 4.193, 3.147], [6.958, 0.158, 2.301], [9.414, 2.247, 1.428], [7.806, 7.289, 6.114], [0.05, 2.054, 9.224]], "B": [[2.423, 9.753, 7.219], [2.203, 7.93, 5.21], [2.452, 1.736, 8.158], [3.024, 7.546, 0.852]], "N": [[5.819, 3.676, 1.037], [7.433, 5.985, 7.473], [5.581, 9.467, 8.961], [3.513, 2.549, 2.658], [0.952, 9.635, 0.414], [1.223, 7.102, 4.385], [9.849, 4.657, 7.966], [6.096, 3.667, 3.711], [7.73, 3.613, 9.165], [1.69, 1.323, 9.265], [9.376, 7.924, 5.511], [4.694, 7.068, 7.413], [0.688, 2.847, 2.468], [10.422, 9.207, 3.127], [7.522, 0.638, 7.656], [2.669, 9.296, 8.56], [3.544, 7.371, 4.886], [10.292, 3.459, 10.377], [2.222, 7.693, 1.908], [8.518, 3.88, 2.116], [3.001, 2.971, 7.842], [6.936, 5.97, 2.035], [9.159, 1.122, 10.224], [5.068, 4.756, 8.979], [2.234, 4.752, 3.811], [1.774, 5.568, 6.537], [1.826, 8.878, 6.218], [4.003, 7.377, 10.412]], "O": [[2.653, 0.736, 7.034], [2.034, 2.312, 4.928], [2.41, 10.224, 2.701], [10.292, 7.199, 8.096], [3.657, 0.33, 0.337], [7.191, 3.477, 6.183], [4.778, 4.799, 5.916], [9.975, 9.872, 7.909], [9.28, 0.426, 5.442], [6.154, 8.26, 1.59], [8.964, 6.99, 3.045], [7.57, 8.426, 7.485], [6.651, 0.108, 0.573], [4.853, 2.289, 5.414], [4.203, 5.772, 2.177], [8.916, 5.919, 10.205], [9.723, 2.014, 7.615], [1.818, 5.524, 9.103], [8.495, 8.581, 10.012], [6.541, 7.326, 4.83], [0.188, 5.423, 1.879], [10.093, 4.783, 4.785], [2.83, 4.017, 0.433], [5.324, 0.689, 2.805], [7.597, 9.367, 3.4], [8.497, 1.105, 2.59], [6.497, 6.985, 9.652], [5.832, 2.027, 9.371], [5.55, 9.587, 6.23]], "Si": [[2.186, 10.277, 9.876], [0.744, 5.715, 7.903], [1.313, 9.209, 2.063], [5.877, 6.118, 8.283], [9.237, 4.434, 9.536], [6.862, 4.268, 2.315], [2.065, 3.039, 3.501], [6.526, 9.715, 7.524], [6.08, 3.643, 9.789], [10.103, 7.78, 3.999], [9.103, 0.644, 7.01], [5.842, 3.731, 5.39], [1.148, 5.431, 4.966]]}}, "structure_relaxed_by_dft": {"cubic_cell_side_angstrom": 10.413, "positions_angstrom": {"Al": [[5.44, 6.654, 1.084], [1.123, 4.132, 1.036], [5.042, 2.193, 3.636], [0.086, 8.491, 6.842], [3.572, 5.981, 6.27], [9.74, 9.823, 9.873], [8.826, 5.813, 1.619], [4.1, 4.036, 1.677], [8.393, 7.133, 8.842], [6.719, 8.773, 10.348], [5.093, 7.988, 5.658], [7.169, 7.582, 3.079], [2.841, 6.454, 3.233], [8.174, 4.286, 7.306], [3.222, 2.272, 6.155], [3.163, 4.359, 9.085], [3.622, 0.759, 2.081], [7.718, 1.691, 9.105], [4.125, 8.22, 8.776], [5.239, 0.509, 9.953], [9.104, 10.313, 3.779], [9.987, 4.154, 3.157], [6.94, 0.132, 2.293], [9.391, 2.237, 1.417], [7.805, 7.276, 6.108], [0.047, 2.052, 9.21]], "B": [[2.43, 9.742, 7.197], [2.201, 7.919, 5.191], [2.456, 1.75, 8.156], [3.003, 7.513, 0.849]], "N": [[5.804, 3.65, 1.042], [7.426, 5.976, 7.468], [5.567, 9.455, 8.936], [3.512, 2.53, 2.655], [0.948, 9.62, 0.411], [1.22, 7.082, 4.361], [9.842, 4.67, 7.967], [6.08, 3.661, 3.708], [7.72, 3.618, 9.163], [1.685, 1.326, 9.251], [9.374, 7.92, 5.51], [4.682, 7.06, 7.397], [0.685, 2.821, 2.468], [10.402, 9.197, 3.117], [7.509, 0.643, 7.625], [2.659, 9.278, 8.539], [3.543, 7.356, 4.869], [10.281, 3.45, 10.366], [2.187, 7.658, 1.898], [8.496, 3.866, 2.112], [2.998, 2.985, 7.832], [6.919, 5.958, 2.033], [9.141, 1.123, 10.203], [5.06, 4.758, 8.977], [2.232, 4.723, 3.817], [1.765, 5.581, 6.527], [1.829, 8.874, 6.189], [4.001, 7.376, 10.404]], "O": [[2.69, 0.739, 7.029], [2.03, 2.28, 4.928], [2.416, 10.189, 2.7], [10.276, 7.205, 8.097], [3.652, 0.331, 0.329], [7.192, 3.461, 6.181], [4.791, 4.802, 5.915], [9.968, 9.877, 7.887], [9.277, 0.472, 5.416], [6.162, 8.266, 1.592], [8.947, 6.982, 3.044], [7.553, 8.416, 7.471], [6.637, 0.12, 0.564], [4.851, 2.282, 5.416], [4.193, 5.762, 2.17], [8.907, 5.919, 10.206], [9.687, 2.038, 7.611], [1.83, 5.541, 9.094], [8.48, 8.578, 9.99], [6.54, 7.306, 4.828], [0.185, 5.393, 1.9], [10.069, 4.768, 4.785], [2.82, 4.011, 0.441], [5.312, 0.668, 2.808], [7.592, 9.347, 3.407], [8.472, 1.097, 2.569], [6.486, 6.981, 9.642], [5.818, 2.029, 9.341], [5.533, 9.578, 6.202]], "Si": [[2.179, 10.263, 9.857], [0.747, 5.724, 7.899], [1.309, 9.185, 2.057], [5.868, 6.109, 8.267], [9.234, 4.436, 9.536], [6.845, 4.257, 2.31], [2.06, 3.011, 3.501], [6.51, 9.709, 7.5], [6.07, 3.641, 9.779], [10.087, 7.772, 3.992], [9.09, 0.66, 6.987], [5.84, 3.722, 5.385], [1.141, 5.417, 4.957]]}}, "notes_on_the_results": {"known_limit": "Over the 6 cells of amorphous Al₆₀Si₃₂B₈ oxynitride with 50% N, 2 of the 20 B atoms have only two neighbours. The learned potential's fast quench often leaves such atoms, so boron's coordination here, and the properties that depend on it, needn't be a real glass's."}, "run_times": ["melt and quench on the learned potential PET-MAD-S 1.6 (with VASP's single points, to correct its pressure), 6 runs (98 to 100 atoms): 6,327 to 6,947 s each on 4 vCPUs (AMD EPYC).", "r²SCAN+rVV10 relaxation in VASP, 6 runs (98 to 100 atoms): 274 to 588 s each on 16 vCPUs (AMD EPYC).", "r²SCAN response to a field in VASP, 4 runs (98 to 100 atoms): 749 to 913 s each on 16 vCPUs (AMD EPYC).", "r²SCAN+rVV10 force constants in VASP, 4 runs (98 to 100 atoms): 453 to 572 s each on 16 vCPUs (AMD EPYC).", "r²SCAN+rVV10 elastic constants in VASP, 6 runs (98 to 100 atoms): 512 to 801 s each on 16 vCPUs (AMD EPYC, Intel Xeon).", "HSE06 levels in VASP, 4 runs (98 to 100 atoms): 100 to 166 s each on 16 vCPUs (AMD EPYC).", "r²SCAN optical spectrum in VASP, 4 runs (98 to 100 atoms): 390 to 600 s each on 16 vCPUs (AMD EPYC)."]}